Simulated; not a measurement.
{"formula": "Sr2RhGa7", "space_group": "P-4m2", "property": "plasma frequency and Fermi velocity", "method": {"name": "r²SCAN", "program": "The DFT code and BoltzTraP2 26.3.1", "known_error": "In our tests on 28 metals, its plasma frequencies missed the measured ones by 13% in the median and were mostly too high, most of all in the magnets Fe and FeSn, at 1.7 and 2.6 times the measured."}, "notes": ["BoltzTraP2 interpolated the bands from 1650 irreducible k-points. The sums over the Fermi surface are at 300 K, without spin–orbit coupling. The plasma frequency is Drude's, unscreened. All electrons are taken to have one mean free path λ, which isn't calculated. Correlations that make electrons heavier are left out."], "values": {"plasma_frequency_eV": 4.58, "rms_fermi_velocity_1e5_m_per_s": 6.3, "resistivity_times_mean_free_path_1e-16_ohm_m2": 16.0, "lowest_plasma_frequency_eV": 3.56, "highest_plasma_frequency_eV": 5.02, "resistivity_times_mean_free_path_along_best_axis_1e-16_ohm_m2": 13.7, "resistivity_times_mean_free_path_along_worst_axis_1e-16_ohm_m2": 23.5}, "structure": {"cell": {"a": 4.332, "c": 10.782}, "sites": [["Sr", "2g", 0, 0.5, 0.2473], ["Rh", "1a", 0, 0, 0], ["Ga", "1b", 0.5, 0.5, 0], ["Ga", "1c", 0.5, 0.5, 0.5], ["Ga", "1d", 0, 0, 0.5], ["Ga", "2g", 0, 0.5, 0.6357], ["Ga", "2g", 0, 0.5, 0.8755]], "relaxed_in": "r²SCAN", "starting_structure": "a calculated one from the Alexandria database"}, "ground_state": {"method": "r²SCAN", "program": "dft", "energy_above_hull_meV_per_atom": 60, "magnetic_order": "none"}, "notes_on_the_results": {"notes": ["The plasma frequency is 5.02 eV in the ab plane and 3.56 along c, with a root mean square of 4.58. On their own k-mesh, these sums have 0.41 states per eV and atom at the Fermi level.", "The resistivity times λ is 13.7 × 10⁻¹⁶ Ω m² in the ab plane and 23.5 along c, with a harmonic mean of 16.0."]}, "run_times": {"this_property": ["r²SCAN single point with band energies (10 atoms, 256 k-points, bands at 50 k-points): 26 s on 4 vCPUs (AMD EPYC).", "r²SCAN single point with band energies, 8 runs (10 atoms, 256 k-points): from 16 s (bands at 105 k-points) to 61 s (bands at 1,650 k-points) on 16 vCPUs (AMD EPYC), summing to 4.2 min.", "BoltzTraP2, band interpolation and Boltzmann transport, 5 runs (10 atoms, 5 bands): from 4 s (50 irreducible k-points) to 25 s (1,650 irreducible k-points) on 4 vCPUs (AMD EPYC), summing to 47 s.", "Together these used 72 vCPU-minutes."]}}